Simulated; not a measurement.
{"formula": "PbGa2O4", "space_group": "Ama2", "property": "band gap", "method": {"name": "HSE06, without phonons or spin–orbit coupling, but for the values that name the coupling", "program": "dft", "known_error": "In our tests on 56 compounds of Tl, Pb or Bi, HSE06 without spin–orbit coupling missed the measured gap by 0.5 eV on average, and was usually too wide."}, "notes": ["The change that spin–orbit coupling makes to the gap is from HSE06 made self-consistent with it.", "In our tests on 16 gaps under 4 eV, HSE06 with the coupling was 0.2 eV narrower than measured on average, and it can be 1 eV narrower in an ionic crystal.", "Coordinates of k are in the reciprocal axes of the conventional cell."], "values": {"band_gap_eV": 4.78, "gap_type": "indirect, but nearly direct", "valence_top_at": "zone-boundary point k = (0.5, 0.5, 0.5)", "conduction_bottom_at": "zone-boundary point k = (0, 0.5, 0.5)", "least_direct_gap_eV": 4.8, "least_direct_gap_at": "zone-boundary point k = (0, 0.5, 0.5)", "band_gap_with_spin_orbit_eV": 4.54, "gap_type_with_spin_orbit": "indirect", "least_direct_gap_with_spin_orbit_eV": 4.62}, "structure": {"cell": {"a": 8.587, "b": 9.433, "c": 5.236}, "sites": [["Pb", "4b", 0.25, 0.028, 0], ["Ga", "8c", 0.0524, 0.1726, 0.4635], ["O", "4a", 0, 0, 0.3268], ["O", "4b", 0.25, 0.1898, 0.3223], ["O", "8c", 0.0608, 0.1839, 0.8125]], "relaxed_in": "r²SCAN", "starting_structure": "a measured one from the Crystallography Open Database"}, "ground_state": {"method": "r²SCAN", "program": "dft", "energy_above_hull_meV_per_atom": 1, "band_gap_eV": 4.0, "band_gap_with_spin_orbit_eV": 3.79, "magnetic_order": "none"}, "run_times": {"this_property": ["HSE06 single point (14 atoms, 32 k-points): 10 s on 16 vCPUs (AMD EPYC).", "HSE06 single point with band energies (14 atoms, 24 k-points, bands at 3 k-points): 16 s on 16 vCPUs (AMD EPYC).", "HSE06+SOC single point with band energies (14 atoms, 24 k-points, bands at 3 k-points): 1.9 min on 16 vCPUs (AMD EPYC).", "Together these used 37 vCPU-minutes."]}}